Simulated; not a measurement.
{"subject": "Diffusion of Au along the Σ3 (112)[1-10] symmetric tilt boundary of Mo (bcc)", "series": ["Solutes and the host's own atoms diffusing along the Σ3 (112)[1-10] symmetric tilt boundary of Mo (bcc), in which the moving element changes", "Diffusion of Au along grain boundaries of Mo (bcc), in which the boundary changes", "Diffusion of Au along the Σ3 (112)[1-10] symmetric tilt boundary of metals, in which the host changes"], "method": "Plane-wave PAW r²SCAN, at a cutoff of 450 eV, with no spin–orbit coupling, zero-point energy, tunnelling or entropy. The periodic cell has 120 sites and one defect, 8.9 Å from its images. Its size is fixed, as are the atoms at its second boundary, 12.9 Å away. The perfect crystal's cell has 128 sites, and meshes that are about as dense. A learned potential proposed the defect's forms and the hops between them, some of several atoms at once, within about 4.5 Å of the boundary. An optimiser of ours then relaxed on r²SCAN's forces the forms that might be lowest, and the forms and saddles of the lowest routes, aiming at 0.03 eV/Å, on 6 k-points and with a Gaussian smearing of 0.25 eV. Those runs had no spin. Hops in which atoms pass from site to site in a ring round the cell were left out. Each relaxed hop was traced from end to end, in steps that move no atom by more than about 1 Å, so a short one may have no points but its ends and its top. No frequencies were calculated. Each energy is a single point on 30 k-points, with a search for lower electronic states, extrapolated from a smearing of 0.15 eV. There the program solves a few k-points and interpolates to the rest, and the search's trials take a coarser mesh. The other methods are such single points on r²SCAN's deciding structures, on 30 k-points, scaled to their own volume of Mo: PBEsol (330 eV, lengths × 0.9932) and RPBE (330 eV, lengths × 1.008). Lengths, charges and moments are r²SCAN's. A route is a chain of hops that carries Au on without end, at least partly along the named direction, and its migration barrier is its highest point over that defect's lowest form. A guest and its vacancy or extra atom travel together, within about half the cell's width, so routes on which they part are left out. Each activation energy counts from the lowest state in its own cell, so where the boundary binds the mover it can have a higher one than the crystal and still carry more. An activation energy adds the cost of forming that defect from the lowest state of Au in the same cell, with the host's atoms taken from or given to the perfect crystal.", "known_errors": "In random cases without a gap, a second search, twice as hard and on another potential, changed the easiest direction's value by 0.03 eV on average (2% of the mean value), and by over 0.1 eV in 4 of 32, and the other direction's by 0.02 eV on average (1% of the mean value), and by over 0.1 eV in 3 of 32. In tests, mostly of metals' grain boundaries, a new search in a cell of about twice the area changed the easiest direction's value by 0.15 eV on average (8% of the mean value), and by over 0.1 eV in 7 of 12, and the other direction's by 0.13 eV on average (6% of the mean value), and by over 0.1 eV in 3 of 11. One ordered boundary or interface at 0 K isn't a real one, which is more disordered and has many routes.", "lab_check": "This sort missed its lab check, of activation energies in metals. Differences between guests in one metal were off by 0.41 eV, or 148% of their measured size. Differences between metals' self-diffusion were off by 0.50 eV, or 54% of their measured size. Most guests' measurements are of the triple product, which includes segregation, and were compared with the route's top over the guest in the perfect crystal. The median of three of our higher-energy boundaries stood for a polycrystal. Each was taken in its easiest direction, though a real polycrystal needs the harder ones too.", "clean_boundary": {"method": "r²SCAN", "crystal": "bcc", "sigma": 3, "disorientation_deg": 60.0, "energy_J_m2": 0.627, "excess_volume_A": 0.07, "work_of_separation_J_m2": 5.64, "roomiest_hole_radius_A": 1.95, "roomiest_hole_radius_in_the_bulk_A": 1.76, "repeat_in_coincidence_cells": 1, "found_by": "A search of 3,682 trials on interatomic potentials, ranked by the learned PET-MAD, varied the grains' slide, the boundary's number of atoms and its repeat, at the crystal's composition. r²SCAN relaxed the lowest candidates, and this is the lowest of those that ended soundly, or the simplest that ties with it."}, "in_the_perfect_crystal": [{"defect": "Au on a site", "searched": {"PET-MAD": {"starts": 5, "forms": 1}, "r²SCAN": {"forms": 1}}, "forms": [{"form": "A", "Au": {"neighbours_A": {"Mo": [2.8, 2.8, 2.8, 2.8, 2.8, 2.8, 2.8, 2.8, 3.11, 3.11, 3.11, 3.11, 3.11, 3.11]}, "next_atom_beyond_those_A": 4.46, "Voronoi_volume_A3": 16.3, "from_the_nearest_Mo_site_A": 0.0, "Bader_charge_e": -1.15}, "over_the_lowest_form_eV": {"r²SCAN": 0.0}}], "lowest_form_over_the_lowest_state_of_Au_here_eV": {"r²SCAN": 0.0, "PBEsol": 0.0, "RPBE": 0.0}}, {"defect": "Au in place of Mo, with one Mo vacancy", "searched": {"PET-MAD": {"starts": 25, "forms": 6, "paths": 15}, "r²SCAN": {"forms": 2, "paths": 2}}, "forms": [{"form": "A", "Au": {"neighbours_A": {"Mo": [2.73, 2.73, 2.73, 2.85, 2.85, 2.86, 2.95, 2.95, 2.95, 3.01, 3.29, 3.29, 3.29]}, "next_atom_beyond_those_A": 4.22, "Voronoi_volume_A3": 18.1, "from_the_nearest_Mo_site_A": 0.28, "Bader_charge_e": -1.07}, "emptiest_Mo_site_before_it_was_emptied": {"neighbours_A": {"Mo": [2.73, 2.73, 2.73, 2.73, 2.73, 2.73, 2.73, 2.73, 3.15, 3.15, 3.15, 3.15, 3.15, 3.15]}, "next_atom_beyond_those_A": 4.46, "Voronoi_volume_A3": 15.6}, "nearest_atom_to_that_site_now_A": 2.45, "Au_to_that_A": 2.45, "over_the_lowest_form_eV": {"r²SCAN": 0.0}}, {"form": "B", "Au": {"neighbours_A": {"Mo": [2.79, 2.8, 2.8, 2.8, 2.8, 2.8, 2.81, 2.81, 3.09, 3.09, 3.09, 3.1, 3.13, 3.13]}, "next_atom_beyond_those_A": 4.44, "Voronoi_volume_A3": 16.4, "from_the_nearest_Mo_site_A": 0.03, "Bader_charge_e": -1.14}, "emptiest_Mo_site_before_it_was_emptied": {"neighbours_A": {"Mo": [2.73, 2.73, 2.73, 2.73, 2.73, 2.73, 2.73, 2.73, 3.15, 3.15, 3.15, 3.15, 3.15, 3.15]}, "next_atom_beyond_those_A": 4.46, "Voronoi_volume_A3": 15.6}, "nearest_atom_to_that_site_now_A": 2.68, "Au_to_that_A": 4.43, "over_the_lowest_form_eV": {"r²SCAN": 0.69}}], "lowest_form_over_the_lowest_state_of_Au_here_eV": {"r²SCAN": 2.37, "PBEsol": 2.31, "RPBE": 2.1}, "main_hops": [{"hop": 1, "between_forms": ["A", "A"], "atoms_that_move_A": [["Au", 2.17]], "Au_at_the_top": {"neighbours_A": {"Mo": [2.7, 2.7, 2.7, 2.7, 2.7, 2.7]}, "next_atom_beyond_those_A": 3.37, "Voronoi_volume_A3": 19.7, "Bader_charge_e": -0.93}, "top_over_its_two_ends_eV": {"r²SCAN": [0.65, 0.65]}, "top_over_the_lowest_form_eV": {"r²SCAN": 0.65}}, {"hop": 2, "between_forms": ["A", "B"], "atoms_that_move_A": [["Mo", 2.68]], "Mo_at_the_top": {"neighbours_A": {"Mo": [2.64, 2.64, 2.64, 2.72, 2.72, 2.81, 3.15, 3.15], "Au": [2.93]}, "next_atom_beyond_those_A": 3.61, "Voronoi_volume_A3": 18.9, "Bader_charge_e": 0.18}, "top_over_its_two_ends_eV": {"r²SCAN": [1.45, 0.76]}, "top_over_the_lowest_form_eV": {"r²SCAN": 1.45}}], "lowest_route_in_any_direction": {"hops_in_a_repeat": 7, "repeat_A": 2.74, "highest_hop": 2, "migration_barrier_eV": {"r²SCAN": 1.45, "PBEsol": 1.35, "RPBE": 1.3}}}, {"defect": "Au as an interstitial, or on a site beside an interstitial Mo atom", "not_calculated": "The learned potential put this defect's forms, and any routes that it found, over 1 eV above another's."}], "at_the_boundary": [{"defect": "Au on a site", "searched": {"PET-MAD": {"starts": 20, "forms": 4}, "r²SCAN": {"forms": 2}}, "forms": [{"form": "A", "Au": {"height_A": 1.35, "neighbours_A": {"Mo": [2.71, 2.76, 2.76, 2.78, 2.79, 2.82, 2.85, 2.85, 3.07, 3.09, 3.09, 3.12, 3.12]}, "next_atom_beyond_those_A": 3.79, "Voronoi_volume_A3": 16.5, "from_the_nearest_Mo_site_A": 0.07, "Bader_charge_e": -1.15}, "over_the_lowest_form_eV": {"r²SCAN": 0.0}}, {"form": "B", "Au": {"height_A": 0.0, "neighbours_A": {"Mo": [2.77, 2.78, 2.78, 2.83, 2.83, 2.83, 2.84, 2.89, 3.07, 3.08, 3.08, 3.08, 3.23, 3.24]}, "next_atom_beyond_those_A": 4.38, "Voronoi_volume_A3": 16.7, "from_the_nearest_Mo_site_A": 0.12, "Bader_charge_e": -1.16}, "over_the_lowest_form_eV": {"r²SCAN": 0.06}}], "lowest_form_over_the_lowest_state_of_Au_here_eV": {"r²SCAN": 0.0, "PBEsol": 0.0, "RPBE": 0.0}}, {"defect": "Au in place of Mo, with one Mo vacancy", "searched": {"PET-MAD": {"starts": 111, "forms": 88, "paths": 281}, "r²SCAN": {"forms": 13, "paths": 12, "further_tops_looked_at": 5}}, "forms": [{"form": "A", "Au": {"height_A": 1.28, "neighbours_A": {"Mo": [2.67, 2.7, 2.7, 2.9, 2.91, 2.91, 2.91, 2.92, 2.92, 3.13, 3.41, 3.41, 3.41]}, "next_atom_beyond_those_A": 4.11, "Voronoi_volume_A3": 18.4, "from_the_nearest_Mo_site_A": 0.43, "Bader_charge_e": -1.07}, "emptiest_Mo_site_before_it_was_emptied": {"height_A": 1.36, "neighbours_A": {"Mo": [2.69, 2.71, 2.71, 2.72, 2.73, 2.73, 2.77, 2.77, 3.13, 3.14, 3.14, 3.17, 3.17]}, "next_atom_beyond_those_A": 3.85, "Voronoi_volume_A3": 15.9}, "nearest_atom_to_that_site_now_A": 2.3, "Au_to_that_A": 2.3, "over_the_lowest_form_eV": {"r²SCAN": 0.0}}, {"form": "B", "Au": {"height_A": 1.34, "neighbours_A": {"Mo": [2.7, 2.74, 2.8, 2.8, 2.8, 2.8, 2.92, 3.01, 3.01, 3.17, 3.21, 3.21]}, "next_atom_beyond_those_A": 3.69, "Voronoi_volume_A3": 18.3, "from_the_nearest_Mo_site_A": 0.12, "Bader_charge_e": -1.07}, "emptiest_Mo_site_before_it_was_emptied": {"height_A": 1.36, "neighbours_A": {"Mo": [2.69, 2.71, 2.71, 2.72, 2.73, 2.73, 2.77, 2.77, 3.13, 3.14, 3.14, 3.17, 3.17]}, "next_atom_beyond_those_A": 3.85, "Voronoi_volume_A3": 15.9}, "nearest_atom_to_that_site_now_A": 2.59, "Au_to_that_A": 2.61, "over_the_lowest_form_eV": {"r²SCAN": 0.16}}, {"form": "C", "Au": {"height_A": 1.45, "neighbours_A": {"Mo": [2.73, 2.75, 2.78, 2.8, 2.83, 2.84, 2.93, 2.95, 2.97, 3.03, 3.24, 3.29]}, "next_atom_beyond_those_A": 3.79, "Voronoi_volume_A3": 18.3, "from_the_nearest_Mo_site_A": 0.27, "Bader_charge_e": -1.08}, "emptiest_Mo_site_before_it_was_emptied": {"height_A": 2.61, "neighbours_A": {"Mo": [2.71, 2.71, 2.72, 2.73, 2.73, 2.73, 2.73, 2.76, 3.14, 3.14, 3.14, 3.14, 3.15, 3.19]}, "next_atom_beyond_those_A": 4.44, "Voronoi_volume_A3": 15.6}, "nearest_atom_to_that_site_now_A": 2.45, "Au_to_that_A": 2.45, "over_the_lowest_form_eV": {"r²SCAN": 0.25}}, {"form": "D", "Au": {"height_A": 2.45, "neighbours_A": {"Mo": [2.73, 2.74, 2.74, 2.83, 2.85, 2.86, 2.91, 2.96, 2.97, 3.03, 3.28, 3.29, 3.32]}, "next_atom_beyond_those_A": 4.17, "Voronoi_volume_A3": 18.2, "from_the_nearest_Mo_site_A": 0.3, "Bader_charge_e": -1.07}, "emptiest_Mo_site_before_it_was_emptied": {"height_A": 1.36, "neighbours_A": {"Mo": [2.69, 2.71, 2.71, 2.72, 2.73, 2.73, 2.77, 2.77, 3.13, 3.14, 3.14, 3.17, 3.17]}, "next_atom_beyond_those_A": 3.85, "Voronoi_volume_A3": 15.9}, "nearest_atom_to_that_site_now_A": 2.41, "Au_to_that_A": 2.41, "over_the_lowest_form_eV": {"r²SCAN": 0.3}}, {"form": "E", "Au": {"height_A": 0.78, "neighbours_A": {"Mo": [2.69, 2.69, 2.74, 2.9, 2.9, 2.93, 2.96, 2.96, 3.24, 3.26]}, "next_atom_beyond_those_A": 3.44, "Voronoi_volume_A3": 19.5, "from_the_nearest_Mo_site_A": 0.6, "Bader_charge_e": -0.97}, "emptiest_Mo_site_before_it_was_emptied": {"height_A": 1.36, "neighbours_A": {"Mo": [2.69, 2.71, 2.71, 2.72, 2.73, 2.73, 2.77, 2.77, 3.13, 3.14, 3.14, 3.17, 3.17]}, "next_atom_beyond_those_A": 3.85, "Voronoi_volume_A3": 15.9}, "nearest_atom_to_that_site_now_A": 2.15, "Au_to_that_A": 2.15, "over_the_lowest_form_eV": {"r²SCAN": 0.34}}, {"form": "F", "Au": {"height_A": 1.32, "neighbours_A": {"Mo": [2.7, 2.75, 2.75, 2.79, 2.8, 2.85, 2.85, 2.85, 3.04, 3.04, 3.04, 3.15, 3.15]}, "next_atom_beyond_those_A": 3.93, "Voronoi_volume_A3": 16.4, "from_the_nearest_Mo_site_A": 0.12, "Bader_charge_e": -1.21}, "emptiest_Mo_site_before_it_was_emptied": {"height_A": 1.36, "neighbours_A": {"Mo": [2.69, 2.71, 2.71, 2.72, 2.73, 2.73, 2.77, 2.77, 3.13, 3.14, 3.14, 3.17, 3.17]}, "next_atom_beyond_those_A": 3.85, "Voronoi_volume_A3": 15.9}, "nearest_atom_to_that_site_now_A": 2.58, "Au_to_that_A": 3.74, "over_the_lowest_form_eV": {"r²SCAN": 0.45}}, {"form": "G", "Au": {"height_A": 2.58, "neighbours_A": {"Mo": [2.78, 2.78, 2.79, 2.8, 2.8, 2.81, 2.82, 2.82, 3.03, 3.1, 3.12, 3.12, 3.13, 3.13]}, "next_atom_beyond_those_A": 4.42, "Voronoi_volume_A3": 16.3, "from_the_nearest_Mo_site_A": 0.05, "Bader_charge_e": -1.13}, "emptiest_Mo_site_before_it_was_emptied": {"height_A": 1.36, "neighbours_A": {"Mo": [2.69, 2.71, 2.71, 2.72, 2.73, 2.73, 2.77, 2.77, 3.13, 3.14, 3.14, 3.17, 3.17]}, "next_atom_beyond_those_A": 3.85, "Voronoi_volume_A3": 15.9}, "nearest_atom_to_that_site_now_A": 2.57, "Au_to_that_A": 4.42, "over_the_lowest_form_eV": {"r²SCAN": 0.98}}, {"form": "H", "Au": {"height_A": 2.59, "neighbours_A": {"Mo": [2.7, 2.71, 2.72, 2.86, 2.89, 2.9, 2.95, 2.95, 2.99, 3.04, 3.07, 3.27, 3.34, 3.49]}, "next_atom_beyond_those_A": 4.13, "Voronoi_volume_A3": 17.3, "from_the_nearest_Mo_site_A": 0.33, "Bader_charge_e": -1.07}, "emptiest_Mo_site_before_it_was_emptied": {"height_A": 1.36, "neighbours_A": {"Mo": [2.69, 2.71, 2.71, 2.72, 2.73, 2.73, 2.77, 2.77, 3.13, 3.14, 3.14, 3.17, 3.17]}, "next_atom_beyond_those_A": 3.85, "Voronoi_volume_A3": 15.9}, "nearest_atom_to_that_site_now_A": 1.45, "Au_to_that_A": 4.14, "host_atoms_well_off_their_sites": 1, "over_the_lowest_form_eV": {"r²SCAN": 1.68}}], "lowest_form_over_the_lowest_state_of_Au_here_eV": {"r²SCAN": 2.18, "PBEsol": 2.19, "RPBE": 1.96}, "main_hops": [{"hop": 1, "between_forms": ["A", "B"], "atoms_that_move_A": [["Au", 2.18]], "Au_at_the_top": {"height_A": 1.25, "neighbours_A": {"Mo": [2.69, 2.69, 2.71, 2.75, 2.75, 2.81, 2.92]}, "next_atom_beyond_those_A": 3.25, "Voronoi_volume_A3": 19.5, "Bader_charge_e": -0.98}, "top_over_its_two_ends_eV": {"r²SCAN": [0.38, 0.22]}, "top_over_the_lowest_form_eV": {"r²SCAN": 0.38}}, {"hop": 2, "between_forms": ["D", "C"], "atoms_that_move_A": [["Au", 2.15]], "Au_at_the_top": {"height_A": 1.92, "neighbours_A": {"Mo": [2.69, 2.7, 2.71, 2.72, 2.72, 2.73]}, "next_atom_beyond_those_A": 3.27, "Voronoi_volume_A3": 19.6, "Bader_charge_e": -0.96}, "top_over_its_two_ends_eV": {"r²SCAN": [0.58, 0.63]}, "top_over_the_lowest_form_eV": {"r²SCAN": 0.88}}, {"hop": 3, "between_forms": ["F", "E"], "atoms_that_move_A": [["Mo", 2.65]], "Mo_at_the_top": {"height_A": 1.35, "neighbours_A": {"Mo": [2.62, 2.65, 2.65, 2.7, 2.71, 2.98, 3.17, 3.18], "Au": [2.84]}, "next_atom_beyond_those_A": 3.56, "Voronoi_volume_A3": 18.9, "Bader_charge_e": 0.19}, "top_over_its_two_ends_eV": {"r²SCAN": [1.08, 1.2]}, "top_over_the_lowest_form_eV": {"r²SCAN": 1.54}}, {"hop": 4, "between_forms": ["one that isn't listed", "H"], "atoms_that_move_A": [["Mo", 1.42]], "Mo_at_the_top": {"height_A": 1.84, "neighbours_A": {"Mo": [2.64, 2.68, 2.69, 2.7, 2.72, 2.73]}, "next_atom_beyond_those_A": 3.06, "Voronoi_volume_A3": 18.7, "Bader_charge_e": 0.14}, "top_over_the_lowest_form_eV": {"r²SCAN": 1.69}}, {"hop": 5, "between_forms": ["H", "G"], "atoms_that_move_A": [["Mo", 1.2]], "Mo_at_the_top": {"height_A": 2.16, "neighbours_A": {"Mo": [2.62, 2.66, 2.67, 2.75, 2.75, 2.79, 3.09, 3.11], "Au": [2.96]}, "next_atom_beyond_those_A": 3.55, "Voronoi_volume_A3": 18.7, "Bader_charge_e": 0.16}, "top_over_its_two_ends_eV": {"r²SCAN": [0.03, 0.74]}, "top_over_the_lowest_form_eV": {"r²SCAN": 1.72}}], "lowest_route_along_[1-10]": {"hops_in_a_repeat": 14, "repeat_A": {"[1-10]": 4.46, "[11-1]": 0.0}, "highest_hop": 5, "migration_barrier_eV": {"r²SCAN": 1.72, "PBEsol": 1.61, "RPBE": 1.55}}, "lowest_route_along_[11-1]": {"hops_in_a_repeat": 5, "repeat_A": {"[1-10]": 0.0, "[11-1]": 2.73}, "highest_hop": 3, "migration_barrier_eV": {"r²SCAN": 1.54, "PBEsol": 1.46, "RPBE": 1.38}}}, {"defect": "Au as an interstitial, or on a site beside an interstitial Mo atom", "not_calculated": "The learned potential put this defect's forms, and any routes that it found, over 1 eV above another's."}], "result": {"in the perfect crystal": {"carried_in_r²SCAN_by": "Au in place of Mo, with one Mo vacancy", "activation_energy_eV": {"r²SCAN": 3.82, "PBEsol": 3.65, "RPBE": 3.4}}, "along [1-10]": {"carried_in_r²SCAN_by": "Au in place of Mo, with one Mo vacancy", "activation_energy_eV": {"r²SCAN": 3.9, "PBEsol": 3.8, "RPBE": 3.51}}, "along [11-1]": {"carried_in_r²SCAN_by": "Au in place of Mo, with one Mo vacancy", "activation_energy_eV": {"r²SCAN": 3.72, "PBEsol": 3.64, "RPBE": 3.34}}, "segregation_energy_eV_negative_if_bound": {"r²SCAN": -0.54, "PBEsol": -0.52, "RPBE": -0.5}, "easiest_top_over_the_lowest_state_in_the_perfect_crystal_eV": {"r²SCAN": 3.18, "PBEsol": 3.13, "RPBE": 2.85}, "easiest_direction_less_the_perfect_crystal_eV": {"r²SCAN": -0.1, "PBEsol": -0.01, "RPBE": -0.06}, "agreement": "In r²SCAN and RPBE the activation energy is lower along the boundary. In PBEsol the difference is within 0.05 eV of zero. They span 0.09 eV, or 90% of the largest.", "with_the_segregation_energy_counted": {"about": "That difference plus the segregation energy is the change in the activation energy of the flux of Au, while it's dilute and in equilibrium with the perfect crystal. A strongly bound one soon fills its sites, and then gains less.", "easiest_direction_less_the_perfect_crystal_eV": {"r²SCAN": -0.64, "PBEsol": -0.53, "RPBE": -0.55}, "agreement": "The methods agree on the sign. In r²SCAN, PBEsol and RPBE that flux has a lower activation energy along the boundary. They span 0.11 eV, or 17% of the largest."}, "log10_rates": {"about": "The common logarithm of (kT/h) exp(−E/kT), per second, with that activation energy as E. The prefactor is assumed, and entropies and correlation are left out, so it may be off by a few powers of ten.", "at_100_C": {"easiest direction": {"r²SCAN": -37.4, "PBEsol": -36.3, "RPBE": -32.2, "spread": 5.2}, "perfect crystal": {"r²SCAN": -38.7, "PBEsol": -36.4, "RPBE": -33.0, "spread": 5.7}}, "at_400_C": {"easiest direction": {"r²SCAN": -14.7, "PBEsol": -14.1, "RPBE": -11.9, "spread": 2.8}, "perfect crystal": {"r²SCAN": -15.5, "PBEsol": -14.2, "RPBE": -12.3, "spread": 3.2}}}}, "structures": {"of": "Au in place of Mo, with one Mo vacancy, at the boundary, relaxed in r²SCAN", "cell_A": [[8.9117, 0.0, 0.0], [4.4559, 8.186, 0.0], [0.0, 0.0, 25.8702]], "boundary_at_z_A": 12.94, "symbols": "Mo Mo Mo Mo Mo Mo Mo Mo Mo Mo Mo Mo Mo Mo Mo Mo Mo Mo Mo Mo Mo Mo Mo Mo Mo Mo Mo Mo Mo Mo Mo Mo Mo Mo Mo Mo Mo Mo Mo Mo Mo Mo Mo Mo Mo Mo Mo Mo Mo Mo Mo Mo Mo Mo Mo Mo Mo Mo Mo Mo Mo Mo Mo Mo Mo Mo Mo Mo Mo Mo Mo Mo Mo Mo Mo Mo Mo Mo Mo Mo Mo Mo Mo Mo Mo Mo Mo Mo Mo Mo Mo Mo Mo Mo Mo Mo Mo Mo Mo Mo Mo Mo Mo Mo Mo Mo Mo Mo Mo Mo Mo Mo Mo Mo Mo Mo Mo Mo Au", "lowest_form_A": [[2.23, 0.47, 0.0], [0.0, 2.27, 1.36], [0.0, 2.27, 24.51], [6.68, 0.47, 0.0], [4.46, 2.27, 1.36], [4.46, 2.27, 24.51], [6.68, 3.2, 0.0], [4.46, 5.0, 1.36], [4.46, 5.0, 24.51], [6.68, 5.92, 0.0], [4.46, 7.73, 1.36], [4.46, 7.73, 24.51], [11.14, 3.2, 0.0], [8.91, 5.0, 1.36], [8.91, 5.0, 24.51], [11.14, 5.92, 0.0], [8.91, 7.73, 1.36], [8.91, 7.73, 24.51], [2.23, 1.38, 2.62], [-0.0, 0.45, 3.91], [2.22, 2.28, 5.19], [-0.0, 1.38, 6.5], [2.23, 0.47, 7.77], [-0.01, 2.29, 9.09], [2.28, 1.38, 10.3], [2.23, 2.27, 12.91], [-0.01, 0.44, 14.29], [2.21, 1.36, 15.53], [-0.0, 2.27, 16.78], [2.22, 0.46, 18.1], [-0.0, 1.36, 19.39], [2.22, 2.27, 20.68], [-0.0, 0.44, 21.96], [2.23, 1.37, 23.25], [6.68, 1.38, 2.62], [4.45, 0.45, 3.91], [6.68, 2.28, 5.19], [4.45, 1.37, 6.48], [6.68, 0.47, 7.77], [4.45, 2.3, 9.03], [6.62, 1.38, 10.3], [4.45, 0.42, 11.57], [6.67, 2.27, 12.91], [4.45, 0.47, 14.28], [6.69, 1.36, 15.53], [4.45, 2.28, 16.82], [6.68, 0.46, 18.1], [4.45, 1.36, 19.39], [6.68, 2.27, 20.68], [4.45, 0.44, 21.97], [6.68, 1.37, 23.25], [6.68, 4.1, 2.62], [4.45, 3.18, 3.91], [6.68, 5.01, 5.19], [4.45, 4.11, 6.49], [6.68, 3.21, 7.78], [4.45, 5.02, 9.07], [6.69, 4.08, 10.34], [4.45, 3.2, 11.59], [6.66, 4.99, 12.91], [4.45, 3.19, 14.28], [6.7, 4.08, 15.53], [4.45, 5.0, 16.82], [6.68, 3.19, 18.1], [4.45, 4.09, 19.39], [6.68, 5.0, 20.68], [4.45, 3.17, 21.97], [6.68, 4.1, 23.25], [6.68, 6.83, 2.62], [4.45, 5.91, 3.91], [6.68, 7.74, 5.19], [4.45, 6.83, 6.49], [6.69, 5.93, 7.77], [4.45, 7.76, 9.06], [6.65, 6.82, 10.34], [4.45, 5.94, 11.58], [6.67, 7.7, 12.95], [4.45, 5.9, 14.3], [6.68, 6.82, 15.52], [4.45, 7.72, 16.83], [6.68, 5.91, 18.1], [4.45, 6.82, 19.39], [6.68, 7.73, 20.68], [4.45, 5.9, 21.96], [6.68, 6.83, 23.26], [11.14, 4.1, 2.62], [8.91, 3.18, 3.91], [11.14, 5.01, 5.19], [8.91, 4.1, 6.49], [11.13, 3.21, 7.78], [8.91, 5.0, 9.1], [11.13, 4.08, 10.34], [11.14, 4.99, 12.91], [8.9, 3.2, 14.15], [11.12, 4.08, 15.53], [8.91, 5.0, 16.79], [11.13, 3.19, 18.1], [8.91, 4.08, 19.38], [11.14, 5.0, 20.68], [8.91, 3.18, 21.96], [11.14, 4.1, 23.25], [11.14, 6.83, 2.62], [8.91, 5.91, 3.91], [11.14, 7.74, 5.19], [8.91, 6.82, 6.49], [11.13, 5.93, 7.77], [8.91, 7.74, 9.05], [11.16, 6.82, 10.34], [8.9, 5.89, 11.58], [11.14, 7.7, 12.95], [8.9, 5.92, 14.26], [11.13, 6.82, 15.52], [8.91, 7.74, 16.81], [11.13, 5.91, 18.1], [8.91, 6.82, 19.39], [11.14, 7.73, 20.68], [8.91, 5.9, 21.96], [11.14, 6.83, 23.26], [-0.01, 0.88, 11.65]], "top_of_the_easiest_route_A": [[2.23, 0.47, 0.0], [0.0, 2.27, 1.36], [0.0, 2.27, 24.51], [6.68, 0.47, 0.0], [4.46, 2.27, 1.36], [4.46, 2.27, 24.51], [6.68, 3.2, 0.0], [4.46, 5.0, 1.36], [4.46, 5.0, 24.51], [6.68, 5.92, 0.0], [4.46, 7.73, 1.36], [4.46, 7.73, 24.51], [11.14, 3.2, 0.0], [8.91, 5.0, 1.36], [8.91, 5.0, 24.51], [11.14, 5.92, 0.0], [8.91, 7.73, 1.36], [8.91, 7.73, 24.51], [2.23, 1.38, 2.62], [-0.0, 0.47, 3.91], [2.22, 2.3, 5.19], [-0.0, 1.41, 6.48], [2.23, 0.51, 7.78], [-0.01, 2.32, 9.1], [2.24, 1.45, 10.31], [2.24, 2.28, 12.89], [-0.0, 2.06, 14.28], [2.25, 1.3, 15.56], [-0.0, 2.2, 16.9], [2.23, 0.4, 18.11], [-0.0, 1.33, 19.4], [2.22, 2.24, 20.69], [-0.0, 0.42, 21.97], [2.23, 1.36, 23.26], [6.68, 1.39, 2.62], [4.45, 0.47, 3.9], [6.68, 2.31, 5.19], [4.45, 1.41, 6.48], [6.68, 0.51, 7.78], [4.45, 2.35, 9.04], [6.66, 1.45, 10.31], [4.45, 0.52, 11.57], [6.66, 2.28, 12.89], [4.45, 0.34, 14.25], [6.65, 1.3, 15.56], [4.45, 2.21, 16.82], [6.68, 0.4, 18.11], [4.45, 1.32, 19.39], [6.68, 2.24, 20.69], [4.45, 0.42, 21.96], [6.68, 1.36, 23.26], [6.68, 4.11, 2.62], [4.45, 3.2, 3.91], [6.68, 5.04, 5.19], [4.45, 4.14, 6.48], [6.69, 3.25, 7.77], [4.45, 5.06, 9.06], [6.68, 4.16, 10.33], [4.45, 3.25, 11.61], [6.68, 4.97, 12.98], [4.45, 3.14, 14.3], [6.71, 3.99, 15.53], [4.45, 4.96, 16.82], [6.67, 3.14, 18.11], [4.45, 4.05, 19.38], [6.68, 4.98, 20.68], [4.45, 3.16, 21.97], [6.68, 4.09, 23.26], [6.68, 6.84, 2.62], [4.45, 5.93, 3.9], [6.68, 7.76, 5.19], [4.45, 6.87, 6.48], [6.68, 5.98, 7.78], [4.45, 7.8, 9.05], [6.64, 6.9, 10.38], [4.45, 5.95, 11.58], [6.67, 7.66, 13.01], [4.45, 5.81, 14.32], [6.66, 6.76, 15.53], [4.45, 7.7, 16.76], [6.68, 5.86, 18.1], [4.45, 6.79, 19.38], [6.68, 7.7, 20.68], [4.45, 5.88, 21.96], [6.68, 6.82, 23.26], [11.14, 4.11, 2.62], [8.91, 3.2, 3.91], [11.14, 5.04, 5.19], [8.91, 4.13, 6.5], [11.13, 3.25, 7.77], [8.91, 5.1, 9.07], [11.12, 4.16, 10.33], [8.9, 3.39, 11.61], [11.13, 4.98, 12.98], [11.1, 3.99, 15.53], [8.91, 4.92, 16.79], [11.15, 3.14, 18.11], [8.91, 4.06, 19.4], [11.14, 4.98, 20.68], [8.91, 3.16, 21.96], [11.14, 4.09, 23.26], [11.14, 6.84, 2.61], [8.91, 5.92, 3.91], [11.14, 7.76, 5.19], [8.91, 6.86, 6.48], [11.14, 5.98, 7.78], [8.91, 7.8, 9.06], [11.17, 6.9, 10.38], [8.9, 6.06, 11.61], [11.14, 7.66, 13.0], [8.9, 5.79, 14.3], [11.15, 6.75, 15.53], [8.91, 7.66, 16.81], [11.14, 5.86, 18.1], [8.91, 6.77, 19.38], [11.14, 7.7, 20.68], [8.91, 5.89, 21.97], [11.14, 6.82, 23.26], [-0.01, 0.61, 11.85]]}, "run_times": ["search for forms and paths on the learned potential PET-MAD, 14 runs (119 to 129 atoms): 2 to 2,758 s each on 8 vCPUs (AMD EPYC, Intel Xeon).", "search for forms and paths on the learned potential PET-MAD, 2 runs (119 to 121 atoms): 734 to 3,294 s each on 16 vCPUs (AMD EPYC, Intel Xeon).", "force constants on the learned potential PET-MAD, from which DFT's optimiser starts, 7 runs (119 to 120 atoms): 40 to 140 s each on 8 vCPUs (AMD EPYC, Intel Xeon).", "r²SCAN relaxations of forms, paths and saddles in the DFT code, 8 runs (119 to 120 atoms): 14 to 125 s each on one H100.", "r²SCAN single point, with a search for lower electronic states, in the DFT code, 20 runs (119 to 128 atoms): 32 to 52 s each on one H100.", "PBEsol stresses of the perfect crystal, for its lattice, in the DFT code (1 atoms): 5 s on 16 vCPUs (AMD EPYC).", "PBEsol single point, with a search for lower electronic states, in the DFT code, 9 runs (119 to 128 atoms): 21 to 43 s each on one H100.", "RPBE stresses of the perfect crystal, for its lattice, in the DFT code (1 atoms): 4 s on 16 vCPUs (AMD EPYC).", "RPBE single point, with a search for lower electronic states, in the DFT code, 9 runs (119 to 128 atoms): 17 to 27 s each on one H100.", "r²SCAN single point, with a search for lower electronic states, in the DFT code (120 atoms): 39 s on one H200.", "r²SCAN relaxations of forms, paths and saddles in the DFT code, 5 runs (127 to 128 atoms): 432 to 1,689 s each on 8 vCPUs (AMD EPYC 9755).", "r²SCAN single point, with a search for lower electronic states, in the DFT code (128 atoms): 265 s on 16 vCPUs (AMD EPYC).", "PBEsol single point, with a search for lower electronic states, in the DFT code (128 atoms): 200 s on 16 vCPUs (AMD EPYC).", "RPBE single point, with a search for lower electronic states, in the DFT code (128 atoms): 136 s on 16 vCPUs (AMD EPYC)."]}